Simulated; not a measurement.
{"series": "one dangling bond's passivants (at H106, a dangling bond on As, backed by two Ga) in a stack of Al₂O₃ on As-terminated GaAs(001), by the passivant", "what_changes": "the passivant", "about": "These values are gathered from the members' own records, and the series may have further members that aren't given here. A pair of members is compared in the methods that have both. The methods disagree on it if two put it in opposite orders, each by more than any stated margin, and it's otherwise too close to tell if one is within that margin. Signs are counted likewise. A percentage is null where the mean size is within the margin. Agreement between methods doesn't show that they're right.", "quantities": [{"quantity": "the binding energy against the free atoms or radicals, in eV, with the Fermi level at mid-gap in GaAs", "methods_and_checks": ["Plane-wave PAW DFT, with waves that fade out about a cutoff of 510 eV and end at 561, the one k-point (¼, ¼, ¼) and 0.01 eV of Gaussian smearing. The meta-GGA r²SCAN and the screened hybrid HSE06 each relaxed all the atoms, at a fixed lattice. The learned potential PET-MAD proposed the forms. Each defect is in its lowest held charge, and a group such as OH is whole unless a note says otherwise. A layer's band edges are calculated apart, in the same functional on a k-mesh, and lined up by the potential at its inner atoms. They are the bulk material's, and lack a thin layer's confinement, though a monolayer's are those of the lone sheet. A crystal's have r²SCAN's shift from spin–orbit coupling, which nothing else has, and a glass's lie in the tails of its bands. Against 10 measured activation energies of H₂'s reaction with dangling bonds and of the H's loss, with zero-point terms, HSE06 was 0.35 eV off on average (16% of their size). That missed our marks, but beat predicting no change between like cases. The others' mean misses were: HISS 0.36 eV (17%), r²SCAN 0.39 eV (18%). At the Si and Ge of a channel, its barriers counted from H₂ in the gas were on average 0.33 eV too low (21%), and its energies to free an H atom 0.48 eV too high (18%). Some of the measured barriers count from H₂ dissolved in the oxide, which could move that first error by 0.1 eV (6%) either way. Those are all in Si, SiGe, SiC or SiO₂, and no other material's, passivant's or step's energy was checked. r²SCAN's anharmonic X–H stretches were on average 2.6% from 12 measured ones, some of them on free surfaces. That failed our check, as it did no better between like cases than predicting no change. Against 10 measured levels of dangling bonds at Si and SiC under SiO₂, HSE06 was 0.58 eV off on average (28% of the gap). That failed our check, as it did no better between like cases than predicting no change. On Si its +1/0 levels were on average 0.31 eV too low (28%), and its 0/−1 levels 0.13 eV too high (12%). On SiC those of a C adatom over a second-layer C, which may not be the measured centre, were 2.01 eV too high (62%). Against 46 measured levels of main-group defects in bulk crystals, placed in the middle of such stacks' channels, HSE06 gave a value for 43, and was 0.13 eV off on average (7% of the gap). That missed our marks, but beat predicting no change between like cases. Against 24 measured levels of transition metals placed likewise, HSE06 was 0.18 eV off on average (13% of the gap). That passed our check. Against 9 measured levels in insulators, which are less surely assigned, HSE06 gave a value for 7, and was 0.54 eV off on average (8% of the insulator's calculated gap), mostly too low. That missed our marks, but beat predicting no change between like cases. Against 36 measured valence offsets at insulators, HSE06 was 0.73 eV off on average (36% of their size), mostly too low. That missed our marks, but beat predicting no change between like cases. HSE06's isotropic hyperfine couplings were a median of 22% from 9 measured ones. That missed our marks, but beat predicting no change between like cases. For Al₂O₃ on As-terminated GaAs(001), the HSE06 barrier for holes from GaAs into amorphous Al₂O₃, as a mean over its interfaces, is 1.01 eV (36%) over the median of 3 laboratories' measurements, which span 0.7 eV. For Al₂O₃ on As-terminated GaAs(001), the HSE06 barrier for electrons from the valence edge of GaAs into amorphous Al₂O₃, as a mean over its interfaces, is 1.87 eV (54%) under the median of 2 laboratories' measurements. On Al₂O₃ on As-terminated GaAs(001): Its faces' As was allowed to bond to the film's metal but not to O, which sets a large dipole. Eight As atoms there are threefold. In HSE06 the film's bands, and probably its defects' levels with them, lie 1.0 eV lower against the channel than on a cation-terminated (001) face, and the barrier for electrons is 0.4 eV in place of 1.4. Measured barriers are nearer the latter."], "members": [{"member": "Cl", "note": "At mid-gap HSE06 has the charge +1 when bare, and 0 with the passivant. The stack was built round an H atom at this site, so a larger passivant may have less room than one that was there as the insulator grew. In HSE06's charge 0 the passivant has left the defect's own atoms, and bonds to Al134. With the passivant: In HSE06's charge 0 every held start rebonded, so that the defect left the site at which it was made, or spread into the glass.", "HSE06": 3.41, "HISS": 3.52, "r²SCAN": 3.64}, {"member": "F", "note": "At mid-gap HSE06 has the charge +1 when bare, and 0 with the passivant. The stack was built round an H atom at this site, so a larger passivant may have less room than one that was there as the insulator grew. In HSE06's charge 0 the passivant has left the defect's own atoms, and bonds to Al134. With the passivant: In HSE06's charge 0 every held start rebonded, so that the defect left the site at which it was made, or spread into the glass.", "HSE06": 5.41, "HISS": 5.6, "r²SCAN": 5.7}, {"member": "H", "note": "At mid-gap HSE06 has the charge +1 when bare, and 0 with the passivant.", "HSE06": 2.41, "HISS": 2.52, "r²SCAN": 2.57}, {"member": "NH₂", "note": "At mid-gap HSE06 has the charge +1 when bare, and 0 with the passivant. The stack was built round an H atom at this site, so a larger passivant may have less room than one that was there as the insulator grew. In HSE06 the passivant isn't only a cap, as it also bonds to other atoms: in charge 0, Al234. Such a charge's energies aren't those of one bond. With the passivant: In r²SCAN charge 0 lies 0.91 eV lower, by its relaxation alone, once the defect has moved to a site nearby, which isn't counted here.", "HSE06": 2.27, "HISS": 2.32, "r²SCAN": 2.46}, {"member": "OH", "note": "At mid-gap HSE06 has the charge +1 when bare, and 0 with the passivant. The stack was built round an H atom at this site, so a larger passivant may have less room than one that was there as the insulator grew. In HSE06's charge 0 the passivant has left the defect's own atoms, and bonds to Al134. With the passivant: In HSE06's charge 0 every held start rebonded, so that the defect left the site at which it was made, or spread into the glass.", "HSE06": 3.87, "HISS": 4.02, "r²SCAN": 4.12}, {"member": "SH", "note": "At mid-gap HSE06 has the charge +1 when bare, and 0 with the passivant. The stack was built round an H atom at this site, so a larger passivant may have less room than one that was there as the insulator grew. In HSE06 the passivant isn't only a cap, as it also bonds to other atoms: in charge +2, Ga94. Such a charge's energies aren't those of one bond. In HSE06's charge 0 the passivant has left the defect's own atoms, and bonds to Al134. With the passivant: In HSE06's charge 0 every held start rebonded, so that the defect left the site at which it was made, or spread into the glass. A level to a charge that stayed includes that rearrangement, which needn't be undone when the carrier returns.", "HSE06": 2.11, "HISS": 2.18, "r²SCAN": 2.3}], "agreement": {"margin": 0.05, "all methods": {"on_each_member's_sign": {"agree": 6, "disagree": 0}, "on_each_pair's_order": {"agree": 15, "disagree": 0}}, "HISS against HSE06": {"on_each_member's_sign": {"agree": 6, "disagree": 0}, "on_each_pair's_order": {"agree": 15, "disagree": 0}, "mean_difference": 0.113, "mean_absolute_difference_as_percent_of_the_mean_size": 3.5, "mean_absolute_difference_in_changes_between_members_as_percent_of_their_mean_size": 4.2}, "r²SCAN against HSE06": {"on_each_member's_sign": {"agree": 6, "disagree": 0}, "on_each_pair's_order": {"agree": 15, "disagree": 0}, "mean_difference": 0.218, "mean_absolute_difference_as_percent_of_the_mean_size": 6.7, "mean_absolute_difference_in_changes_between_members_as_percent_of_their_mean_size": 3.9}}}, {"quantity": "the energy that passivation takes up, in eV, with atoms exchanged with their elements and the Fermi level at mid-gap in GaAs", "methods_and_checks": ["Plane-wave PAW DFT, with waves that fade out about a cutoff of 510 eV and end at 561, the one k-point (¼, ¼, ¼) and 0.01 eV of Gaussian smearing. The meta-GGA r²SCAN and the screened hybrid HSE06 each relaxed all the atoms, at a fixed lattice. The learned potential PET-MAD proposed the forms. Each defect is in its lowest held charge, and a group such as OH is whole unless a note says otherwise. A layer's band edges are calculated apart, in the same functional on a k-mesh, and lined up by the potential at its inner atoms. They are the bulk material's, and lack a thin layer's confinement, though a monolayer's are those of the lone sheet. A crystal's have r²SCAN's shift from spin–orbit coupling, which nothing else has, and a glass's lie in the tails of its bands. Against 10 measured activation energies of H₂'s reaction with dangling bonds and of the H's loss, with zero-point terms, HSE06 was 0.35 eV off on average (16% of their size). That missed our marks, but beat predicting no change between like cases. The others' mean misses were: HISS 0.36 eV (17%), r²SCAN 0.39 eV (18%). At the Si and Ge of a channel, its barriers counted from H₂ in the gas were on average 0.33 eV too low (21%), and its energies to free an H atom 0.48 eV too high (18%). Some of the measured barriers count from H₂ dissolved in the oxide, which could move that first error by 0.1 eV (6%) either way. Those are all in Si, SiGe, SiC or SiO₂, and no other material's, passivant's or step's energy was checked. r²SCAN's anharmonic X–H stretches were on average 2.6% from 12 measured ones, some of them on free surfaces. That failed our check, as it did no better between like cases than predicting no change. Against 10 measured levels of dangling bonds at Si and SiC under SiO₂, HSE06 was 0.58 eV off on average (28% of the gap). That failed our check, as it did no better between like cases than predicting no change. On Si its +1/0 levels were on average 0.31 eV too low (28%), and its 0/−1 levels 0.13 eV too high (12%). On SiC those of a C adatom over a second-layer C, which may not be the measured centre, were 2.01 eV too high (62%). Against 46 measured levels of main-group defects in bulk crystals, placed in the middle of such stacks' channels, HSE06 gave a value for 43, and was 0.13 eV off on average (7% of the gap). That missed our marks, but beat predicting no change between like cases. Against 24 measured levels of transition metals placed likewise, HSE06 was 0.18 eV off on average (13% of the gap). That passed our check. Against 9 measured levels in insulators, which are less surely assigned, HSE06 gave a value for 7, and was 0.54 eV off on average (8% of the insulator's calculated gap), mostly too low. That missed our marks, but beat predicting no change between like cases. Against 36 measured valence offsets at insulators, HSE06 was 0.73 eV off on average (36% of their size), mostly too low. That missed our marks, but beat predicting no change between like cases. HSE06's isotropic hyperfine couplings were a median of 22% from 9 measured ones. That missed our marks, but beat predicting no change between like cases. For Al₂O₃ on As-terminated GaAs(001), the HSE06 barrier for holes from GaAs into amorphous Al₂O₃, as a mean over its interfaces, is 1.01 eV (36%) over the median of 3 laboratories' measurements, which span 0.7 eV. For Al₂O₃ on As-terminated GaAs(001), the HSE06 barrier for electrons from the valence edge of GaAs into amorphous Al₂O₃, as a mean over its interfaces, is 1.87 eV (54%) under the median of 2 laboratories' measurements. On Al₂O₃ on As-terminated GaAs(001): Its faces' As was allowed to bond to the film's metal but not to O, which sets a large dipole. Eight As atoms there are threefold. In HSE06 the film's bands, and probably its defects' levels with them, lie 1.0 eV lower against the channel than on a cation-terminated (001) face, and the barrier for electrons is 0.4 eV in place of 1.4. Measured barriers are nearer the latter."], "members": [{"member": "Cl", "note": "At mid-gap HSE06 has the charge +1 when bare, and 0 with the passivant. The stack was built round an H atom at this site, so a larger passivant may have less room than one that was there as the insulator grew. In HSE06's charge 0 the passivant has left the defect's own atoms, and bonds to Al134. With the passivant: In HSE06's charge 0 every held start rebonded, so that the defect left the site at which it was made, or spread into the glass.", "HSE06": -2.1, "HISS": -2.31, "r²SCAN": -2.35}, {"member": "F", "note": "At mid-gap HSE06 has the charge +1 when bare, and 0 with the passivant. The stack was built round an H atom at this site, so a larger passivant may have less room than one that was there as the insulator grew. In HSE06's charge 0 the passivant has left the defect's own atoms, and bonds to Al134. With the passivant: In HSE06's charge 0 every held start rebonded, so that the defect left the site at which it was made, or spread into the glass.", "HSE06": -4.63, "HISS": -4.95, "r²SCAN": -4.85}, {"member": "H", "note": "At mid-gap HSE06 has the charge +1 when bare, and 0 with the passivant.", "HSE06": -0.15, "HISS": -0.25, "r²SCAN": -0.23}, {"member": "NH₂", "note": "At mid-gap HSE06 has the charge +1 when bare, and 0 with the passivant. The stack was built round an H atom at this site, so a larger passivant may have less room than one that was there as the insulator grew. In HSE06 the passivant isn't only a cap, as it also bonds to other atoms: in charge 0, Al234. Such a charge's energies aren't those of one bond. With the passivant: In r²SCAN charge 0 lies 0.91 eV lower, by its relaxation alone, once the defect has moved to a site nearby, which isn't counted here.", "HSE06": -0.79, "HISS": -0.97, "r²SCAN": -0.98}, {"member": "O in place of the As", "note": "At mid-gap HSE06 has the charge +1 when bare, and 0 with the passivant. With the passivant: In HSE06's charge +2 every held start rebonded, so that the defect left the site at which it was made, or spread into the glass. A level to a charge that stayed includes that rearrangement, which needn't be undone when the carrier returns. ", "HSE06": -1.71, "HISS": -1.81, "r²SCAN": -1.91}, {"member": "OH", "note": "At mid-gap HSE06 has the charge +1 when bare, and 0 with the passivant. The stack was built round an H atom at this site, so a larger passivant may have less room than one that was there as the insulator grew. In HSE06's charge 0 the passivant has left the defect's own atoms, and bonds to Al134. With the passivant: In HSE06's charge 0 every held start rebonded, so that the defect left the site at which it was made, or spread into the glass.", "HSE06": -3.48, "HISS": -3.8, "r²SCAN": -3.67}, {"member": "S in place of the As", "note": "At mid-gap HSE06 has the charge +1 when bare, and 0 with the passivant. ", "HSE06": -0.99, "HISS": -1.11, "r²SCAN": -1.12}, {"member": "SH", "note": "At mid-gap HSE06 has the charge +1 when bare, and 0 with the passivant. The stack was built round an H atom at this site, so a larger passivant may have less room than one that was there as the insulator grew. In HSE06 the passivant isn't only a cap, as it also bonds to other atoms: in charge +2, Ga94. Such a charge's energies aren't those of one bond. In HSE06's charge 0 the passivant has left the defect's own atoms, and bonds to Al134. With the passivant: In HSE06's charge 0 every held start rebonded, so that the defect left the site at which it was made, or spread into the glass. A level to a charge that stayed includes that rearrangement, which needn't be undone when the carrier returns.", "HSE06": -0.76, "HISS": -0.94, "r²SCAN": -0.86}, {"member": "Se in place of the As", "note": "At mid-gap HSE06 has the charge +1 when bare, and 0 with the passivant. ", "HSE06": -0.99, "HISS": -1.14, "r²SCAN": -1.09}], "agreement": {"margin": 0.05, "all methods": {"on_each_member's_sign": {"agree": 9, "disagree": 0}, "on_each_pair's_order": {"agree": 34, "disagree": 0, "too_close_to_tell": 2}}, "HISS against HSE06": {"on_each_member's_sign": {"agree": 9, "disagree": 0}, "on_each_pair's_order": {"agree": 34, "disagree": 0, "too_close_to_tell": 2}, "mean_difference": -0.187, "mean_absolute_difference_as_percent_of_the_mean_size": 10.8, "mean_absolute_difference_in_changes_between_members_as_percent_of_their_mean_size": 5.9}, "r²SCAN against HSE06": {"on_each_member's_sign": {"agree": 9, "disagree": 0}, "on_each_pair's_order": {"agree": 34, "disagree": 0, "too_close_to_tell": 2}, "mean_difference": -0.162, "mean_absolute_difference_as_percent_of_the_mean_size": 9.4, "mean_absolute_difference_in_changes_between_members_as_percent_of_their_mean_size": 4.4}}}, {"quantity": "the level +2/0 with the passivant, in eV over the valence edge of GaAs", "methods_and_checks": ["Plane-wave PAW DFT, with waves that fade out about a cutoff of 510 eV and end at 561, the one k-point (¼, ¼, ¼) and 0.01 eV of Gaussian smearing. The meta-GGA r²SCAN and the screened hybrid HSE06 each relaxed all the atoms, at a fixed lattice. The learned potential PET-MAD proposed the forms. Each defect is in its lowest held charge, and a group such as OH is whole unless a note says otherwise. A layer's band edges are calculated apart, in the same functional on a k-mesh, and lined up by the potential at its inner atoms. They are the bulk material's, and lack a thin layer's confinement, though a monolayer's are those of the lone sheet. A crystal's have r²SCAN's shift from spin–orbit coupling, which nothing else has, and a glass's lie in the tails of its bands. Against 10 measured activation energies of H₂'s reaction with dangling bonds and of the H's loss, with zero-point terms, HSE06 was 0.35 eV off on average (16% of their size). That missed our marks, but beat predicting no change between like cases. The others' mean misses were: HISS 0.36 eV (17%), r²SCAN 0.39 eV (18%). At the Si and Ge of a channel, its barriers counted from H₂ in the gas were on average 0.33 eV too low (21%), and its energies to free an H atom 0.48 eV too high (18%). Some of the measured barriers count from H₂ dissolved in the oxide, which could move that first error by 0.1 eV (6%) either way. Those are all in Si, SiGe, SiC or SiO₂, and no other material's, passivant's or step's energy was checked. r²SCAN's anharmonic X–H stretches were on average 2.6% from 12 measured ones, some of them on free surfaces. That failed our check, as it did no better between like cases than predicting no change. Against 10 measured levels of dangling bonds at Si and SiC under SiO₂, HSE06 was 0.58 eV off on average (28% of the gap). That failed our check, as it did no better between like cases than predicting no change. On Si its +1/0 levels were on average 0.31 eV too low (28%), and its 0/−1 levels 0.13 eV too high (12%). On SiC those of a C adatom over a second-layer C, which may not be the measured centre, were 2.01 eV too high (62%). Against 46 measured levels of main-group defects in bulk crystals, placed in the middle of such stacks' channels, HSE06 gave a value for 43, and was 0.13 eV off on average (7% of the gap). That missed our marks, but beat predicting no change between like cases. Against 24 measured levels of transition metals placed likewise, HSE06 was 0.18 eV off on average (13% of the gap). That passed our check. Against 9 measured levels in insulators, which are less surely assigned, HSE06 gave a value for 7, and was 0.54 eV off on average (8% of the insulator's calculated gap), mostly too low. That missed our marks, but beat predicting no change between like cases. Against 36 measured valence offsets at insulators, HSE06 was 0.73 eV off on average (36% of their size), mostly too low. That missed our marks, but beat predicting no change between like cases. HSE06's isotropic hyperfine couplings were a median of 22% from 9 measured ones. That missed our marks, but beat predicting no change between like cases. For Al₂O₃ on As-terminated GaAs(001), the HSE06 barrier for holes from GaAs into amorphous Al₂O₃, as a mean over its interfaces, is 1.01 eV (36%) over the median of 3 laboratories' measurements, which span 0.7 eV. For Al₂O₃ on As-terminated GaAs(001), the HSE06 barrier for electrons from the valence edge of GaAs into amorphous Al₂O₃, as a mean over its interfaces, is 1.87 eV (54%) under the median of 2 laboratories' measurements. On Al₂O₃ on As-terminated GaAs(001): Its faces' As was allowed to bond to the film's metal but not to O, which sets a large dipole. Eight As atoms there are threefold. In HSE06 the film's bands, and probably its defects' levels with them, lie 1.0 eV lower against the channel than on a cation-terminated (001) face, and the barrier for electrons is 0.4 eV in place of 1.4. Measured barriers are nearer the latter."], "members": [{"member": "SH", "note": "The stack was built round an H atom at this site, so a larger passivant may have less room than one that was there as the insulator grew. In HSE06 the passivant isn't only a cap, as it also bonds to other atoms: in charge +2, Ga94. Such a charge's energies aren't those of one bond. In HSE06's charge 0 the passivant has left the defect's own atoms, and bonds to Al134. With the passivant: In HSE06's charge 0 every held start rebonded, so that the defect left the site at which it was made, or spread into the glass. A level to a charge that stayed includes that rearrangement, which needn't be undone when the carrier returns.", "HSE06": -0.35, "HISS": -0.21, "TASK": -0.57, "r²SCAN": -0.56}, {"member": "Se in place of the As", "HSE06": -0.05, "HISS": 0.05, "TASK": -0.44}], "agreement": {"margin": 0.05, "HISS against HSE06": {"on_each_member's_sign": {"agree": 1, "disagree": 0, "too_close_to_tell": 1}, "on_each_pair's_order": {"agree": 1, "disagree": 0}, "mean_difference": 0.12, "mean_absolute_difference_as_percent_of_the_mean_size": 60.0, "mean_absolute_difference_in_changes_between_members_as_percent_of_their_mean_size": 13.3}, "TASK against HSE06": {"on_each_member's_sign": {"agree": 1, "disagree": 0, "too_close_to_tell": 1}, "on_each_pair's_order": {"agree": 1, "disagree": 0}, "mean_difference": -0.305, "mean_absolute_difference_as_percent_of_the_mean_size": 152.5, "mean_absolute_difference_in_changes_between_members_as_percent_of_their_mean_size": 56.7}}}]}